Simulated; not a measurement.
{"formula": "CuPS3", "space_group": "P4_2/mnm", "property": "dielectric response", "method": {"name": "r²SCAN perturbation theory, at 0 K", "program": "dft"}, "notes": ["In our tests on crystals that have gaps under 1.5 eV and no Pb or Bi, the electronic permittivity was up to 40% off.", "Our six compounds of Cu had electronic permittivities 15 to 38% too high.", "The indices and the reflectance, at normal incidence, hold well below the gap and above the vibrations, and the polarisability is by Clausius and Mossotti's relation. A single permittivity is a mean over directions, and the single index and the reflectance follow from the mean electronic permittivity. The principal indices are listed lowest first, and the birefringence is their spread.", "Tensors have x along a and y in the plane of a and b, and a Born tensor is that of the atom at its site's listed position, with a row for each direction of the field. An element's sites are numbered in the structure's order.", "The listed frequencies are harmonic, at Γ and transverse, with each degenerate set given once. Stability away from Γ wasn't calculated.", "The remaining notes are on the crystal's structure and ground state.", "r²SCAN puts Cu's and Ag's filled d levels too high, so such a compound's gap is typically 0.6 to 1.1 eV too narrow, and can close."], "caution": "Some of these results are doubtful; see the notes after them.", "values": {"static_permittivity": 8.42, "electronic_permittivity": 6.5, "ionic_permittivity": 1.92, "refractive_index": 2.55, "principal_refractive_indices": [2.398, 2.398, 2.828], "birefringence": 0.43, "reflectance_below_the_gap": 0.191, "electronic_polarisability_Å3_per_formula_unit": 16.3, "static_permittivity_tensor": [[6.88, 0, 0], [0, 6.88, 0], [0, 0, 11.5]], "electronic_permittivity_tensor": [[5.75, 0, 0], [0, 5.75, 0], [0, 0, 8.0]], "born_charges_e": [{"site": "Cu", "mean": 0.51, "tensor": [[0.58, 0.23, 0], [-0.23, 0.58, 0], [0, 0, 0.38]]}, {"site": "P", "mean": 2.98, "tensor": [[1.87, -1.67, 0], [-1.67, 1.87, 0], [0, 0, 5.2]]}, {"site": "S1", "mean": -1.32, "tensor": [[-0.41, -0.06, 0], [-0.06, -0.41, 0], [0, 0, -3.14]]}, {"site": "S2", "mean": -1.09, "tensor": [[-1.02, -0.7, -0.16], [-0.7, -1.02, -0.16], [-0.57, -0.57, -1.22]]}], "infrared_active_frequencies_cm-1": [64, 87, 129, 153, 156, 244, 260, 274, 367, 472, 535, 572], "permittivity_that_each_adds": [0.19, 0.16, 0.05, 0.04, 0.01, 0.09, 0.05, 0.04, 0.37, 0.67, 0.02, 0.25], "other_optical_frequencies_cm-1": [43, 76, 83, 85, 94, 122, 138, 147, 148, 175, 219, 220, 228, 240, 285, 297, 300, 304, 304, 304, 305, 343, 386, 412, 413, 537, 563, 569, 570], "highest_polar_longitudinal_frequency_cm-1": 591}, "structure": {"cell": {"a": 5.318, "c": 14.903}, "sites": [["Cu", "4d", 0, 0.5, 0.25], ["P", "4e", 0, 0, 0.0957], ["S", "4f", 0.2089, 0.2089, 0], ["S", "8j", 0.2671, 0.2671, 0.3366]], "relaxed_in": "r²SCAN", "starting_structure": "a calculated one from the Materials Project"}, "ground_state": {"method": "r²SCAN", "program": "dft", "energy_above_hull_meV_per_atom": 0, "magnetic_order": "none"}, "notes_on_the_results": {"notes": ["The k-mesh may be coarse for the vibrations. It wasn't refined further, since a small error in their forces would change the static permittivity by under 4%.", "Of the 1.92 that the ions add to the mean permittivity, 0.67 comes from the vibration at 472 cm⁻¹ (kinetic energy 50% S and 50% P), 0.37 from that at 367 cm⁻¹ (84% S and 15% P) and 0.25 from that at 572 cm⁻¹ (61% P and 39% S). The lowest vibration that adds 0.1 or more is at 64 cm⁻¹ (54% S and 36% Cu), and adds 0.19. The polar vibrations' mean frequency, weighted by what each adds and taken over inverse squares, is 155 cm⁻¹.", "The lowest optical vibration's kinetic energy is 54% Cu and 39% S, and the highest one's 61% P and 39% S.", "The structure's symmetry forbids piezoelectricity."], "on_the_method": {"known_error": "In our tests against measurements, in r²SCAN, electronic permittivities over 5, in transition metals' compounds, were typically 16% too high (12 crystals), and static ones under 20 in those compounds were 13% off (10, mostly measured at room temperature)."}}, "run_times": {"this_property": ["r²SCAN DFPT Γ-point phonons, permittivity and Born charges with their ground state (20 atoms, 36 k-points, 36-point k-mesh for the density and further k-points of its own for the field's response): 57 s on 16 vCPUs (AMD EPYC)."]}}